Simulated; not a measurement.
{"formula": "YAuTe2", "space_group": "Cm", "property": "dielectric response", "method": {"name": "r²SCAN perturbation theory for the field, and r²SCAN+rVV10 finite displacements for the vibrations, at 0 K", "program": "dft", "known_error": "In our tests against measurements, in r²SCAN, electronic permittivities over 5, in transition metals' compounds, were typically 16% too high (12 crystals), and static ones under 20 in those compounds were 13% off (10, mostly measured at room temperature)."}, "notes": ["In our tests on crystals that have gaps under 1.5 eV and no Pb or Bi, the electronic permittivity was up to 40% off.", "The indices and the reflectance, at normal incidence, hold well below the gap and above the vibrations, and the polarisability is by Clausius and Mossotti's relation. A single permittivity is a mean over directions, and the single index and the reflectance follow from the mean electronic permittivity. The principal indices are listed lowest first, and the birefringence is their spread.", "Tensors have x along a and y in the plane of a and b, and a Born tensor is that of the atom at its site's listed position, with a row for each direction of the field. An element's sites are numbered in the structure's order.", "The listed frequencies are harmonic, at Γ and transverse, with each degenerate set given once. Stability away from Γ wasn't calculated.", "The static permittivity is for a cell that keeps its shape, so it leaves out any part from a piezoelectric strain.", "The values leave out spin–orbit coupling.", "The remaining notes are on the crystal's structure and ground state.", "Without spin–orbit coupling, a narrow gap in r²SCAN+rVV10 of a compound of Sb, Te, Hg or Tl can be too wide as well as too narrow.", "With spin–orbit coupling a gap in r²SCAN+rVV10 is usually too narrow, so it needn't be nearer the real one than the gap without."], "caution": "Some of these results are doubtful; see the notes after them.", "values": {"static_permittivity": 18.1, "electronic_permittivity": 11.7, "ionic_permittivity": 6.46, "refractive_index": 3.42, "principal_refractive_indices": [3.244, 3.376, 3.618], "birefringence": 0.373, "reflectance_below_the_gap": 0.299, "electronic_polarisability_Å3_per_formula_unit": 21.6, "static_permittivity_tensor": [[13.1, 0, -2.2], [0, 21.1, 0], [-2.2, 0, 20.2]], "electronic_permittivity_tensor": [[10.6, 0, -0.2], [0, 13.1, 0], [-0.2, 0, 11.4]], "born_charges_e": [{"site": "Y1", "mean": 3.86, "tensor": [[2.15, 0, -0.69], [0, 4.71, 0], [-0.69, 0, 4.72]]}, {"site": "Y2", "mean": 3.11, "tensor": [[2.76, 0, -0.35], [0, 2.94, 0], [-0.05, 0, 3.62]]}, {"site": "Au", "mean": 0.47, "tensor": [[0.71, -0.17, -0.07], [-0.11, 0.65, -0.74], [-0.19, -0.39, 0.05]]}, {"site": "Te1", "mean": -1.93, "tensor": [[-2.66, 0, -0.08], [0, -1.86, 0], [0.12, 0, -1.25]]}, {"site": "Te2", "mean": -1.73, "tensor": [[-1.69, 0, 0.3], [0, -1.84, 0], [0.46, 0, -1.68]]}, {"site": "Te3", "mean": -2.12, "tensor": [[-0.99, -0.62, 0.48], [-0.27, -2.63, -0.67], [0.28, -0.39, -2.75]]}], "infrared_active_frequencies_cm-1": [32, 41, 47, 48, 52, 56, 79, 86, 101, 106, 116, 123, 125, 131, 140, 141, 142, 148, 168, 174, 187], "permittivity_that_each_adds": [0.07, 0.22, 0.23, 0.1, 0.0, 0.6, 0.19, 0.04, 0.07, 0.08, 1.55, 0.68, 0.02, 0.14, 0.1, 0.58, 1.04, 0.27, 0.07, 0.38, 0.04], "other_optical_frequencies_cm-1": [], "highest_polar_longitudinal_frequency_cm-1": 189}, "structure": {"cell": {"a": 14.331, "b": 8.097, "c": 4.15, "beta": 105.75}, "sites": [["Y", "2a", 0, 0, 0], ["Y", "2a", 0.4165, 0, 0.9648], ["Au", "4b", 0.0662, 0.2734, 0.4915], ["Te", "2a", 0.1758, 0, 0.7424], ["Te", "2a", 0.6353, 0, 0.1261], ["Te", "4b", 0.3732, 0.2702, 0.4264]], "relaxed_in": "r²SCAN+rVV10", "starting_structure": "a calculated one from the Alexandria database"}, "ground_state": {"method": "r²SCAN+rVV10", "program": "dft", "energy_above_hull_meV_per_atom": 58, "magnetic_order": "none"}, "notes_on_the_results": {"notes": ["The least direct gap is only 0.80 eV in r²SCAN+rVV10, whose gaps are usually too narrow, so the electronic permittivity and the figures that grow with it may be too large. In our tests r²SCAN's ε∞ was 7% above measurement in GaAs, but 29% in Cu₂O, whose band edge has d states.", "Of the 6.46 that the ions add to the mean permittivity, 1.55 comes from the vibration at 116 cm⁻¹ (kinetic energy 47% Y, 36% Te and 17% Au), 1.04 from that at 142 cm⁻¹ (54% Y and 45% Te) and 0.68 from that at 123 cm⁻¹ (73% Y and 18% Au). The lowest vibration that adds 0.1 or more is at 41 cm⁻¹ (52% Au and 40% Te), and adds 0.22. The polar vibrations' mean frequency, weighted by what each adds and taken over inverse squares, is 89 cm⁻¹. That leaves out those under 41 cm⁻¹, which together add only 0.07.", "The lowest optical vibration's kinetic energy is 68% Au and 31% Te, and the highest one's 74% Y and 21% Te.", "The remaining notes are on the crystal's structure and ground state.", "Another structure of this formula, one from Alexandria in space group Cm too but with its atoms arranged differently, lies 15 meV per atom below the crystal."]}, "run_times": {"this_property": ["r²SCAN+rVV10 finite-difference Γ-point phonons with their ground state (8 atoms, 192 k-points): 3.5 min on 16 vCPUs (Intel Xeon).", "r²SCAN DFPT permittivity and Born charges with their ground state (8 atoms, 192 k-points, 686-point k-mesh for the density and further k-points of its own for the field's response): 4.0 min on 16 vCPUs (Intel Xeon).", "Together these used 2.0 vCPU-hours."]}}